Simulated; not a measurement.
{"fragment": "SiH3CH3", "formula": "SiCH6", "covered_by": "Cl*, 10 in the cell, or 8.0 a nm²", "face": "tetragonal WSi₂(112)", "about": "Part of a network of reactions for the thermal atomic layer deposition of WSi2 on itself. The slab was cut from the crystal at rev-vdW-DF2's lattice (a = 3.226, c = 7.858 Å), and is 8.4 Å thick, with its lowest 57% of atoms held and Si outermost. In rev-vdW-DF2 it had the lowest surface energy of 19 endings of 9 low-index faces that aren't polar, each in its smallest cell, at chemical potentials midway between those of the film's equilibria with its two neighbouring solids. In rev-vdW-DF2's tests of this slab with Cl, CO and an adatom, a finer k-mesh than the energies' moved an energy of adsorption by up to 0.005 eV (0.3%), a wider cell (where the site was the same) by 0.04 eV (2.4%), and more held layers by 0.09 eV (5.5%), where the percentages are of those energies' mean size. Its outer atoms shift off their symmetric places, in patterns that lie within 0.02 eV a cell of one another. The film is taken to be this form of the crystal, though it may grow in another, or be amorphous.", "method": "Plane-wave PAW DFT in our DFT code. rev-vdW-DF2 made the structures and vibrations, from starts that learned potentials proposed, and r²SCAN+rVV10, optB88-vdW and RPBE are single points on those structures. optB88-vdW is close kin to rev-vdW-DF2, so their agreement shows little. RPBE has no dispersion, so it binds large fragments too weakly, to the slab and to each other. A star marks what is adsorbed. Energies are electronic, with no zero-point energy unless they say so. PET-MAD ran with D3 dispersion. The slab is W24Si60, with its lowest 48 atoms held, in a cell of 1.24 nm² by 27.5 Å, with a dipole correction. Its k-mesh is 2×2 shifted for structures and 3×3 for energies, which are extrapolated from a Gaussian smearing of 0.2 eV. Each energy had a search for lower electronic states. rev-vdW-DF2's also tested for a magnet, and the other methods have spin only where it found one. In a bond or a structure the slab's atoms are marked (s) and the layer's (l), and z is from the slab's highest atom under the layer alone. Atoms count as bonded within 1.22 times the sum of their covalent radii plus 0.1 Å, and hollows of different stacking aren't told apart. Wavenumbers are with the slab held still, so by the reduced mass the stretch of a bond to one of its atoms is too low, by up to about half where that atom is much the lighter. The layer is held still too, so the stretch of a heavy atom's bond to one of its light atoms can be several times too low. The layer's copies are spectators, and whatever the equation names is added to them. Every structure has that same count, which stay whole on the slab but are arranged anew, and its energy is taken against the layer alone, as its own search arranged it, which needn't be the lowest way. What is added can squeeze the spectators into the rest of a small cell, which can cost more than on a wide face at this coverage. Only a metal atom that is added, bare or in a complex, may bond to spectators, and not if one of its ligands is their like. Any other bond to one counts as another species, and so as another step. Whether such a layer would form, or last at a process's temperature, isn't tested here.", "the_layer_alone_in_rev-vdW-DF2": {"copies_by_their_bonds": {"Cl to 1 Si": 9, "Cl to 1 Si and 1 W": 1}, "it_rebuilds_the_face": "It moves atoms of the slab by up to about 1.8 Å."}, "known_errors": ["Against 9 binding energies of H, O and small molecules on Ru, Rh and Ir, derived from measurements, the mean absolute error was 0.33 eV (29% of the mean size) in rev-vdW-DF2, 0.49 (43%) in r²SCAN+rVV10, 0.33 (29%) in optB88-vdW and 0.29 (25%) in RPBE. In rev-vdW-DF2, all of them were too strong. RPBE's error is mostly that of NH₃ and two alkanes, which it binds too weakly or not at all. In rev-vdW-DF2, 7 differences between them of over 0.2 eV (0.61 on average) were 25% off, and 100% had the right sign. So rev-vdW-DF2 missed our pass mark (0.2 eV and 25%, with differences under 50% off and 85% right in sign). Trends between faces are barely tested. No measured case had a halogen, a precursor or a large ligand, or was on Mo or a compound.", "That check is of clean faces. Among spectators only two values were checked, water's binding among O on Ru and CO's barrier to burning among O on Rh (with 0.44 of a layer, against the measured 0.5), and the mean absolute error was 0.18 eV (20% of the mean size) in rev-vdW-DF2, 0.33 (37%) in r²SCAN+rVV10, 0.18 (21%) in optB88-vdW and 0.27 (30%) in RPBE. These are too few for a pass.", "A lower arrangement may exist. A fragment that is no step's reactant has seldom had such a start.", "Of 161 random states and tops on covered faces, a search twice as long from another seed found one lower by over 0.1 eV for 29 (18%), by 1.12 eV at most, and only a higher one for 25. It found one for 1 of the 2 that had none.", "In 14 random cases with no spin in the narrower cells, VASP's r²SCAN+rVV10 gave the saddles' heights over their two ends within 0.008 eV of this program's on average (1.0% of their mean size), and 0.04 eV at worst."], "search": "The learned potential PET-MAD relaxed 112 starts, and then 96 changes to the lowest. The starts brought the free molecule down onto the layer or into a hole in it, or took its poses from the clean face, so a lower form may lie behind a barrier. Some were set aside, as one of the slab's atoms left its site (1 start). Another learned potential relaxed the lowest again. DFT relaxed 3 of the proposed structures.", "reaction": "SiH3CH3(g) → SiH3CH3*", "its_energy_eV": {"covered": {"rev-vdW-DF2": -0.28, "r²SCAN+rVV10": -0.27, "optB88-vdW": -0.38, "RPBE": 0.16, "range": "0.54 eV, 198% of their mean size (0.11 eV without RPBE)", "signs": "differ, but only by RPBE's"}, "clean": {"rev-vdW-DF2": -0.31, "r²SCAN+rVV10": -0.32, "optB88-vdW": -0.38, "RPBE": 0.15}}, "rise_from_the_clean_face_eV": {"rev-vdW-DF2": 0.04, "r²SCAN+rVV10": 0.05, "optB88-vdW": 0.0, "RPBE": 0.01, "range": "0.05 eV, of values near zero (0.05 eV without RPBE)", "signs": "too near zero to tell"}, "in_rev-vdW-DF2": {"bonded": "it lies clear of the slab", "bonded_on_the_clean_face": "no bond to the slab", "bonds_to_the_slab_Å": "none, and the nearest contact is 3.88 Å", "own_bonds_Å": {"C1–H2": 1.1, "C1–H3": 1.1, "C1–H4": 1.1, "C1–Si5": 1.88, "Si5–H6": 1.5, "Si5–H7": 1.49, "Si5–H8": 1.49}, "bader_charge_e": 0.0, "bader_charges_e": {"C1": -0.71, "H2": 0.02, "H3": 0.01, "H4": 0.01, "Si5": 2.67, "H6": -0.66, "H7": -0.67, "H8": -0.66}, "work_function_eV": {"the_layer_alone": 5.79, "with_it": 5.86}, "wavenumbers_cm-1": "36 42 54 66 83 88 203 507 508 684 856 858 912 930 932 1240 1408 1409 2150 2154 2159 2947 3023 3027", "to_the_nearest_spectators_Å": ["H2–Cl(l) 3.12", "H2–Cl(l) 3.20", "H3–Cl(l) 3.25"], "structure_Å": "C1 0.00 0.00 3.12; H2 -0.99 -0.47 3.05; H3 0.32 0.29 2.11; H4 -0.10 0.92 3.72; Si5 1.23 -1.18 3.91; H6 1.39 -2.42 3.09; H7 0.77 -1.58 5.27; H8 2.57 -0.54 4.04; Cl(l) -2.23 -2.75 1.31; Cl(l) -3.27 0.58 1.06; Cl(l) -0.04 3.35 1.08"}, "notes_on_the_results": {"doubts": ["SiH3CH3*, with the layer, moves an atom of the slab by about 1.73 Å, so it doesn't simply lie on the face as that was cut."]}, "run_times": ["a search for a fragment's layers with the learned potential PET-MAD (102 atoms): 2,910 s on 16 vCPUs (AMD EPYC).", "anneals by molecular dynamics, and relaxations with a learned potential, and not DFT (94 atoms): 142 s on one shared H100.", "relaxations with a learned potential, and not DFT, 2 runs (94 to 102 atoms): 1 to 2 s each on one shared H100.", "rev-vdW-DF2 relaxation of a slab in our DFT code, 8 runs (94 to 102 atoms): 66 to 327 s each on 16 vCPUs (AMD EPYC, Intel Xeon).", "rev-vdW-DF2 single point on a slab in our DFT code, with a search for lower electronic states, 6 runs (94 to 102 atoms): 36 to 558 s each on 16 vCPUs (AMD EPYC, Intel Xeon).", "a search for a fragment's poses with the learned potential PET-MAD (92 atoms): 195 s on 16 vCPUs (AMD EPYC).", "a search for a fragment's poses among spectators with the learned potential PET-MAD (102 atoms): 838 s on 16 vCPUs (Intel Xeon).", "r²SCAN+rVV10 single point on a slab in our DFT code, with a search for lower electronic states, 3 runs (94 to 102 atoms): 123 to 227 s each on 16 vCPUs (AMD EPYC, Intel Xeon).", "optB88-vdW single point on a slab in our DFT code, with a search for lower electronic states, 3 runs (94 to 102 atoms): 36 to 78 s each on 16 vCPUs (AMD EPYC, Intel Xeon).", "RPBE single point on a slab in our DFT code, with a search for lower electronic states, 3 runs (94 to 102 atoms): 31 to 46 s each on 16 vCPUs (AMD EPYC).", "rev-vdW-DF2 force constants of an adsorbate by finite differences in our DFT code, 2 runs (102 atoms): 298 to 492 s each on 16 vCPUs (AMD EPYC, Intel Xeon)."]}